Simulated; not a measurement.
{"formula": "CaTe3O8", "space_group": "C2/c", "property": "point defect", "of": {"defect": "interstitial H"}, "method": {"name": "DD-RSH-CAM supercell at one k-point, with the atoms held where r²SCAN left them after a search in PBEsol, and corrected for its size", "program": "VASP 6.6.1, with our DFT code for the band gap and the permittivities, and pydefect 0.10.1 for the correction", "known_error": "This sort of defect wasn't checked systematically, but donors' levels deeper than 0.1 eV were 0.4 eV from measured ones on average, and anion vacancies' 0.2 eV."}, "notes": ["Charges from +1 to −1 were calculated, in a supercell of 72 atoms whose images lie 10.0 Å apart. There, at one mean-value k-point, away from Γ, VASP relaxed twelve defect structures with PBEsol, and then, with r²SCAN, the best at each charge that the defect held. A relaxation stops, often at its first step in the second functional, once it is predicted to gain under 4 meV more in the first or 8 meV in the second, and that gain is counted. One that runs out of steps may have up to 50 meV left. The size correction (after Kumagai and Oba) uses a static permittivity of 12 to 32 by axis.", "Only its likeliest places were calculated, so a lower one may have been missed. Only the nearest neighbours are listed, so longer bonds may be left out.", "In our tests on nine oxides of Zn, Cd or main-group metals, DD-RSH-CAM's gap was always wider than the measured one, by 0.7 eV on average. So this gap may be too wide, and levels may lie nearer one edge or both than is given.", "The remaining notes are on the crystal's structure and ground state.", "The gap in r²SCAN is typically 20 to 30% too narrow, by our tests."], "caution": "Some of these results are doubtful; see the notes after them.", "structure": {"cell": {"a": 12.58, "b": 5.693, "c": 10.031, "beta": 115.74}, "sites": [["Ca", "4e", 0, 0.4382, 0.25], ["Te", "4a", 0, 0, 0], ["Te", "8f", 0.2161, 0.0881, 0.858], ["O", "8f", 0.0804, 0.2181, 0.6619], ["O", "8f", 0.0989, 0.2415, 0.118], ["O", "8f", 0.1047, 0.0917, 0.4078], ["O", "8f", 0.1842, 0.3954, 0.9104]], "relaxed_in": "r²SCAN", "starting_structure": "a measured one from the Crystallography Open Database"}, "values": {"host_band_gap_eV": 4.66, "stable_charges": null, "transition_levels": [{"charges": "+1/-1", "above_valence_band_eV": null, "below_conduction_band_eV": null}]}, "ground_state": {"method": "r²SCAN", "program": "our DFT code", "energy_above_hull_meV_per_atom": 0, "magnetic_order": "none"}, "notes_on_the_results": {"notes": ["VASP then ran DD-RSH-CAM on two of the defect's structures and on the perfect cell, with the atoms held. Those are the states that were stable in r²SCAN or might become so, and the hybrid hasn't tested any other charge. The valence-band top is the perfect cell's highest level, moved by r²SCAN's step from its k-point to the true top, and the gap of 4.7 eV is DD-RSH-CAM's by our DFT code. These values leave out spin–orbit coupling, which narrows the ground state's gap by 0.04 eV. DD-RSH-CAM's share of exact exchange falls from 100% at short range to 22% at long range, which is the inverse of the crystal's electronic permittivity, and is half way between at 0.3 Å.", "As the Fermi level rises through the gap, the defect's charge seems to go from +1 to −1. (+1/−1) isn't settled: at a charge of 0, the search for a trapped electron found only one that has at most a quarter of its orbital on any one atom, and whose depth this method can't give. Such a carrier can still be a small polaron that one atom shares with its neighbours. By r²SCAN or r²SCAN+rVV10, with the self-interaction taken out, most that we examined had over two thirds of their orbital on seven atoms. Whatever that state's energy, the charges +1 and −1 cross 3.32 eV above the valence-band top and 1.34 eV below the conduction-band bottom, so the donor level is at least that deep. The charge of −1 may not be stable at all, since the state at a charge of 0 may lie lower.", "Counting from the valence-band top, the study from r²SCAN's energies, in HSE06's gap of 3.7 eV, has (+1/−1) unsettled at 2.65 eV.", "At a charge of +1, it has 1 O at 0.97 Å. At a charge of −1, it has 1 O at 0.98 Å, and one O atom has moved 0.9 Å away from it.", "At a charge of −1, DD-RSH-CAM leaves a force of 1.2 eV/Å, net of any in the perfect cell, on an atom, so that state might gain up to some tenths of an eV by relaxing.", "The remaining notes are on the crystal's structure and ground state.", "An estimate puts this formula's other structure higher. It rests on a stored DFT result in our DFT code's r²SCAN+rVV10, shifted by a fit to the scale of our DFT code's r²SCAN. Only the shift depends on a structure that a learned potential relaxed."]}, "run_times": {"this_property": ["Our DFT code, r²SCAN DFPT permittivity and Born charges with their ground state (24 atoms, 30 k-points, further k-points of its own for the field's response): 4 s on one H100 GPU.", "Our DFT code, RPA@r²SCAN dielectric matrix at one q-point with its ground state (24 atoms, 3 k-points, 1,350 empty bands, 150 eV screening cutoff): 39 s on 16 vCPUs (AMD EPYC).", "Our DFT code, DD-RSH-CAM single point (24 atoms, 30 k-points): 1.8 min on 16 vCPUs (AMD EPYC).", "Our DFT code, DD-RSH-CAM's screened stand-in single point with band energies (24 atoms, 30 k-points, bands at 7 k-points): 3.3 min on 16 vCPUs (AMD EPYC).", "Our DFT code, r²SCAN single point (24 atoms, 30 k-points): 16 s on 4 vCPUs (Intel Xeon).", "Our DFT code, HSE06 single point with band energies (24 atoms, 30 k-points, bands at 7 k-points): 4.0 min on 16 vCPUs (AMD EPYC).", "Our DFT code, r²SCAN single point with band energies (24 atoms, 60 k-points, bands at 4 k-points): 22 s on 4 vCPUs (AMD EPYC).", "Our DFT code, r²SCAN DFPT Γ-point phonons, permittivity and Born charges with their ground state (24 atoms, 30 k-points, further k-points of its own for the field's response): 2.4 min on 4 vCPUs (Intel Xeon 6975P-C).", "pydefect, finite-size charge corrections, 22 runs: 2 to 6 s each on 4 vCPUs, summing to 58 s.", "Its runs, timed or not, include those on the perfect crystal, and the semilocal search for the defect's structures."]}}